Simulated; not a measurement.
{"formula": "SrCe2PuAs4", "space_group": "P2/m", "property": "band gap", "method": {"name": "HSE06, without phonons or spin–orbit coupling", "program": "dft"}, "notes": ["The run keeps the crystal's symmetry, so it could miss a gap that needs orbitals or charges to order.", "HSE06 exaggerates a metal's splitting of the spins, and can make a half-metal of one that really has no such gap, or no moments.", "The remaining notes are on the crystal's structure and ground state.", "r²SCAN leaves the 4f electron of trivalent Ce at the Fermi level, which can make an insulator a metal. A partly filled 4f shell has several states in r²SCAN, and a calculation can end in one that is up to 0.1 eV per atom above the lowest.", "A partly filled 5f shell has several states in r²SCAN, and a calculation can end in one that is up to 0.1 eV per atom above the lowest, with another gap and another ranking of the magnetic orders. In our tests, r²SCAN's volumes for metals with moments on plutonium ran from 6% too small to 10% too large.", "The ground state's moments on plutonium are the spins alone, without the orbital moments that spin–orbit coupling brings. The real moments on plutonium, and their order, may be quite different, and in many such metals they vanish.", "Spin–orbit coupling, which is left out, splits the 5f bands of plutonium, and DFT can miss strong correlation in them, so the real states at the Fermi level may be quite different.", "r²SCAN+rVV10 can give a metal moments that are too large, or that the real one lacks, and can choose the wrong order."], "caution": "Some of these results are doubtful; see the notes after them.", "values": {"band_gap_eV": 0.0, "gap_of_one_spin_eV": 0.68}, "structure": {"cell": {"a": 7.395, "b": 4.265, "c": 7.415, "beta": 109.37}, "sites": [["Sr", "1a", 0, 0, 0], ["Ce", "1e", 0.5, 0.5, 0], ["Ce", "1g", 0.5, 0, 0.5], ["Pu", "1f", 0, 0.5, 0.5], ["As", "2m", 0.255, 0, 0.7393], ["As", "2n", 0.2656, 0.5, 0.2694]], "relaxed_in": "r²SCAN+rVV10", "starting_structure": "a calculated one from the Alexandria database"}, "ground_state": {"method": "r²SCAN+rVV10", "program": "dft", "energy_above_hull_meV_per_atom": 9, "band_gap_eV": 0.0, "magnetic_order": "ferrimagnetic", "kind_of_order_is_decided_in_this_method": false}, "notes_on_the_results": {"notes": ["The bands touch, cross or nearly do, so any gap is under 0.05 eV.", "The band edges aren't followed once the gap has closed, so how far the bands overlap or have crossed is unknown.", "It is a half-metal in HSE06: the minority spin has a gap of 0.68 eV, with the Fermi level about 0.4 eV above the gap's lower edge.", "The moments change markedly in HSE06: one on Ce is 0.98 μB and has turned over, against 0.93 μB in r²SCAN+rVV10.", "In r²SCAN+rVV10 it isn't a half-metal.", "The remaining notes are on the crystal's structure and ground state.", "The magnetic order is undecided, since the lowest states are too close to rank with confidence.", "A further run with spin–orbit coupling ended with markedly other moments than the ground state's, which may or may not be the coupling's doing."], "on_the_method": {"known_error": "In our tests HSE06 and r²SCAN disagreed on which magnets are half-metals, as on Co₂MnSi and Co₂FeSi, and we have no test of one spin's gap against measurement."}}, "run_times": {"this_property": ["HSE06 single point with band energies, with its SCF unconverged (8 atoms, 80 k-points, bands at 6 k-points, spin-polarised): 1.9 min on 16 vCPUs (Intel Xeon).", "HSE06 single point with band energies, 2 runs (8 atoms, 80 k-points, bands at 6 k-points, spin-polarised): 42 to 69 min each on 16 vCPUs (Intel Xeon).", "PBEsol+U single point, 3 runs (8 atoms, 12 k-points, spin-polarised): 17 s to 4.3 min each on 4 vCPUs (Intel Xeon), summing to 8.3 min.", "PBEsol+U search for the lowest filling of the orbitals (8 atoms, 12 k-points, spin-polarised, light settings): 4.1 min on 4 vCPUs (Intel Xeon).", "PBEsol+U single point, with its SCF unconverged (8 atoms, 12 k-points, spin-polarised): 48 s on 4 vCPUs (Intel Xeon).", "Together these used 31 vCPU-hours."]}}